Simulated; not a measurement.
{"formula": "BaSr4O5", "space_group": "C2/m", "property": "lattice thermal conductivity", "of": {"temperature_K": 300}, "method": {"name": "the phonons' Boltzmann equation with three-phonon, four-phonon and isotope scattering, and wave-like tunnelling between branches, on forces from r²SCAN", "program": "The DFT code, phono3py 4.13 and FourPhonon 1.3, with our own scripts for the force constants", "known_error": "In our test of r²SCAN near 300 K on 44 crystals that are bonded in three dimensions, it lay typically 13% above single crystals' measured values and 50% above polycrystals', and one in ten was off by a factor of 2."}, "notes": ["Ba and Sr are ordered here on sites with like surroundings, over which a real sample may mix them at random. The conductivity is the ordered model's. Scattering by disorder is left out, so the disordered alloy's may be several times lower, above all where it mixes unlike masses.", "The conductivity is a mean over directions, for the perfect lattice as it is at 0 K, whether or not that survives to this temperature.", "The force constants were fitted to the forces in 142 randomly displaced supercells, with Born charges found by perturbation theory with r²SCAN.", "The strongest bonds set the cubic forces' share, which says little of a loosely held atom.", "The carriers' medians are weighted by the heat that each mode carries, and that of the free path needn't be the product of the other two. These medians follow whichever modes still carry the heat, so more scattering can raise them.", "Branches are counted from the lowest at each wavevector.", "The phonons' mesh has 1,050 wavevectors, and a listed mode's share of the heat is that of all its equivalent wavevectors together. The modes nearest Γ also stand for the longer waves that the mesh misses, so their shares, and those of the lowest frequencies, depend on the mesh.", "Tunnelling between branches is in the conductivity, and is left out of the shares of the heat and of the medians.", "The grains' walls are taken to scatter every phonon. The values by axis within one grain have the bulk crystal's tunnelling.", "An element's sites are numbered in the order in which the structure lists them.", "Wavevectors q are in the reciprocal axes of the conventional cell.", "The remaining notes are on the crystal's structure and ground state.", "The gap in r²SCAN is typically 20 to 30% too narrow, by our tests."], "structure": {"cell": {"a": 12.295, "b": 3.698, "c": 9.095, "beta": 119.55}, "sites": [["Ba", "2a", 0, 0, 0], ["Sr", "4i", 0.1982, 0, 0.7963], ["Sr", "4i", 0.399, 0, 0.5952], ["O", "2c", 0, 0, 0.5], ["O", "4i", 0.2038, 0, 0.309], ["O", "4i", 0.3943, 0, 0.108]], "relaxed_in": "r²SCAN", "starting_structure": "a calculated one from the Alexandria database"}, "values": {"conductivity_W_per_m_K": 4.1, "conductivity_by_axis_W_per_m_K": {"a": 4.1, "b": 5.0, "c": 3.8}, "principal_conductivities_W_per_m_K": [3.2, 4.2, 5.0], "isotopically_pure_conductivity_W_per_m_K": 4.2, "conductivity_in_100_nm_grains_W_per_m_K": 2.8, "conductivity_by_axis_within_one_100_nm_grain_W_per_m_K": {"a": 2.6, "b": 3.4, "c": 2.5}, "frequency_below_which_heat_is_carried_in_100_nm_grains_cm-1": {"50%": 71, "90%": 228}, "percent_of_heat_by_the_lowest_three_branches_in_100_nm_grains": 57, "lattice_thermal_diffusivity_mm2_per_s": 2.0, "isochoric_heat_capacity_MJ_per_m3_K": 2.09, "heat_carriers": {"median_free_path_nm": 39, "median_speed_km_per_s": 2.8, "median_lifetime_ps": 12, "percent_of_heat_capacity_that_carries_half_the_heat": 0.59}, "frequency_below_which_heat_is_carried_cm-1": {"50%": 50, "90%": 170}, "percent_of_heat_by_frequency_cm-1": {"0 to 50": 50, "50 to 100": 27, "100 to 150": 12, "150 to 200": 5, "200 to 250": 2, "250 to 300": 1, "over 300": 5}, "percent_of_heat_by_branch": {"1": 30, "2": 19, "3": 22, "4": 2, "5": 2, "6": 2, "7 to 30": 22}, "modes_that_carry_the_most_heat": [{"branch": 1, "at": "q = (0, 1/15, 0)", "equivalent_wavevectors": 2, "frequency_cm-1": 18, "speed_km_per_s": 3.0, "lifetime_ps": 180, "percent_of_heat": 3.8}, {"branch": 1, "at": "q = (1/5, 1/15, −1/7)", "equivalent_wavevectors": 4, "frequency_cm-1": 26, "speed_km_per_s": 2.9, "lifetime_ps": 120, "percent_of_heat": 3.5}, {"branch": 1, "at": "q = (1/5, 0, −1/7)", "equivalent_wavevectors": 2, "frequency_cm-1": 19, "speed_km_per_s": 3.0, "lifetime_ps": 170, "percent_of_heat": 3.3}, {"branch": 2, "at": "q = (1/5, 1/15, −1/7)", "equivalent_wavevectors": 4, "frequency_cm-1": 26, "speed_km_per_s": 2.9, "lifetime_ps": 100, "percent_of_heat": 3.2}, {"branch": 3, "at": "q = (0, 1/15, 0)", "equivalent_wavevectors": 2, "frequency_cm-1": 33, "speed_km_per_s": 5.4, "lifetime_ps": 41, "percent_of_heat": 2.6}, {"branch": 3, "at": "q = (1/5, 0, −1/7)", "equivalent_wavevectors": 2, "frequency_cm-1": 34, "speed_km_per_s": 5.3, "lifetime_ps": 41, "percent_of_heat": 2.4}, {"branch": 3, "at": "q = (0, 1/15, 1/7)", "equivalent_wavevectors": 4, "frequency_cm-1": 45, "speed_km_per_s": 5.2, "lifetime_ps": 24, "percent_of_heat": 2.3}, {"branch": 3, "at": "q = (1/5, 1/15, 0)", "equivalent_wavevectors": 4, "frequency_cm-1": 46, "speed_km_per_s": 5.2, "lifetime_ps": 20, "percent_of_heat": 1.9}], "heat_capacity_weighted_anharmonic_linewidth_percent_of_frequency": 3.8, "cubic_forces_at_classical_thermal_displacements_percent_of_harmonic": 16, "four_phonon_percent_of_heat_carrying_phonons_scattering": 8, "tunnelling_percent_of_conductivity": 9}, "ground_state": {"method": "r²SCAN", "program": "dft", "energy_above_hull_meV_per_atom": 17, "magnetic_order": "none"}, "notes_on_the_results": {"notes": ["The direction of the lowest principal value lies 21° from the normal to a and b.", "The conductivity would be 9% higher without four-phonon scattering, and unchanged in the relaxation-time approximation.", "Our own correction for the longest sound waves, which phono3py's mesh samples poorly, gives 13% of the conductivity.", "Tunnelling isn't calculated again for the mean values without four-phonon scattering, with one isotope of each element and in grains, but is held at 0.36 W/(m K).", "By the fitted force constants, the lowest optical mode at Γ is 78 cm⁻¹, moving the atoms mostly along b, with 73% of its kinetic energy on Ba and 22% on Sr (17% on Sr2); and the lowest mode of the waves that double the cell, at q = (0, 0, 1/2), is 54 cm⁻¹, moving the atoms mostly along b, with 71% of its kinetic energy on Ba and 24% on Sr (20% on Sr1).", "A separate calculation of its harmonic spectrum, by frozen waves, found no imaginary mode at its own wavevectors."]}, "run_times": {"this_property": ["Drawing of randomly displaced supercells: 1 s on 4 vCPUs (AMD EPYC).", "r²SCAN single point, 114 runs: from 10 s (30 atoms, 2×2×2 k-mesh) to 33 s (40 atoms, 8 k-points) on 4 vCPUs (AMD EPYC), summing to 36 min.", "r²SCAN single point, 32 runs (50 atoms): from 10 s (6 k-points) to 13 s (8 k-points) on 16 vCPUs (AMD EPYC), summing to 6.1 min.", "r²SCAN DFPT permittivity and Born charges with their ground state (10 atoms, 54 k-points, further k-points of its own for the field's response): 11 s on 16 vCPUs (AMD EPYC).", "phono3py and FourPhonon, phonon Boltzmann transport with three-phonon scattering and randomly sampled four-phonon processes, after a fit of force constants to given forces (10 atoms, 1,050 three-phonon q-points): 5.1 min on 16 vCPUs (Intel Xeon).", "Together these used 5.5 vCPU-hours."]}}